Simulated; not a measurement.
{"material": "amorphous AlBO₃ on InAs", "family": "amorphous insulators on silicon, germanium and other cubic channels", "design": {"channel": "InAs", "host": "B", "guest": "Al", "share": 0.5, "nitrogen": 0}, "what": "one cell of amorphous AlBO₃", "formula": "Al26B26O78", "method": "Quenched from the melt with the learned potential PET-MAD, which also gave the vibrations, and relaxed with its cell in r²SCAN (our DFT code). The gap with vibrations is from one snapshot, so its difference from the gap at rest is noisy. A gap is at Γ. It passes over one filled level for every 20 anions, and up to as many empty ones that are spread over fewer than ten atoms. The optical permittivity is from r²SCAN in VASP.", "check_against_measurements": {"summary": "This method failed its check, against internal photoemission from one group on 12 channels and photoemission from seven groups on silicon. Between channels, a change in the insulator's conduction edge over the channel's valence edge was 0.68 eV off (root mean square), where 0.5 was allowed and predicting no change gives 0.70. A change of insulator was 0.69 eV off for electrons, against 0.64, and 0.87 for holes, against 0.92. Without silica, both were about twice as far off as predicting no change. Against internal photoemission, the conduction edges of insulators other than silica lay 0.5 eV too low on silicon, on average, and 0.5 eV too high on germanium. Barriers for holes were 0.7 eV too high on average, and Al₂O₃'s and HfO₂'s on silicon 0.9 to 2.3 eV too high. Nine of the alloy channels weren't compared, SiGe among them. The channel's gap, which the barrier for electrons subtracts, is unchecked, as are the density, the permittivity and the bonds.", "properties": {}}, "caveats": ["By our own rule, a cell is partly crystallised if its cations' strongest Bragg peak is over half a perfect crystal's. Glassy ones have 0.15 to 0.4 of it, and some lie between.", "The hybrid's gaps of these glasses can miss those of real films by about 2 eV either way. Silica's is 9.9 eV against a measured 8.9 (Afanas'ev and Stesmans, 2000)."], "quench_ps": 13.8, "partly_crystallised": false, "density_g_cm3": 2.15, "optical_permittivity_zz": 2.233, "gap_ev": {"r2scan": 4.768, "hse06": 5.873, "dielectric_dependent_pbe0": 8.626, "dielectric_dependent_pbe0_with_vibrations": 8.315}, "cations": {"Al": {"anions_around": 4.385, "median_bond_angstrom": 1.804}, "B": {"anions_around": 3.077, "median_bond_angstrom": 1.375}}, "largest_force_left_ev_angstrom": 0.063, "structure_from_learned_potential": {"lattice_angstrom": [[11.987, 0.0, 0.0], [0.0, 11.987, 0.0], [0.0, 0.0, 11.987]], "sites_fractional": [["O", 0.6545, 0.3156, 0.6053], ["O", 0.6839, 0.6675, 0.4057], ["O", 0.2212, 0.019, 0.1605], ["O", 0.8547, 0.6102, 0.3298], ["Al", 0.6554, 0.9204, 0.5456], ["O", 0.1469, 0.9505, 0.7018], ["O", 0.2496, 0.7782, 0.8284], ["O", 0.9799, 0.0751, 0.6108], ["O", 0.2126, 0.1156, 0.8287], ["Al", 0.9793, 0.6462, 0.5953], ["B", 0.4439, 0.4353, 0.0399], ["B", 0.3986, 0.7186, 0.3325], ["B", 0.0888, 0.4926, 0.1523], ["B", 0.6967, 0.3637, 0.6937], ["Al", 0.7728, 0.4691, 0.8451], ["Al", 0.5176, 0.6163, 0.9093], ["O", 0.1488, 0.5912, 0.1465], ["O", 0.9997, 0.0835, 0.8513], ["Al", 0.8383, 0.3304, 0.4269], ["Al", 0.0534, 0.1938, 0.5411], ["O", 0.952, 0.5107, 0.6316], ["O", 0.1811, 0.9585, 0.439], ["O", 0.4972, 0.4238, 0.4331], ["O", 0.7679, 0.6119, 0.8015], ["Al", 0.0822, 0.0836, 0.7287], ["B", 0.2306, 0.0726, 0.4438], ["O", 0.5162, 0.991, 0.569], ["O", 0.6113, 0.6378, 0.0186], ["O", 0.7016, 0.7132, 0.6424], ["O", 0.327, 0.5016, 0.5544], ["O", 0.267, 0.7918, 0.5728], ["Al", 0.5917, 0.2603, 0.0618], ["O", 0.9934, 0.0065, 0.0997], ["O", 0.558, 0.082, 0.3479], ["B", 0.0029, 0.7642, 0.9491], ["B", 0.251, 0.0492, 0.9157], ["O", 0.7395, 0.4912, 0.9978], ["B", 0.5356, 0.0018, 0.684], ["O", 0.8561, 0.6887, 0.5076], ["O", 0.2631, 0.2465, 0.2092], ["Al", 0.8601, 0.7427, 0.8246], ["B", 0.8087, 0.7571, 0.6052], ["O", 0.5141, 0.7155, 0.326], ["O", 0.077, 0.2661, 0.8918], ["O", 0.2753, 0.403, 0.3468], ["O", 0.224, 0.5917, 0.8956], ["Al", 0.9967, 0.3438, 0.9892], ["O", 0.7359, 0.307, 0.081], ["B", 0.2703, 0.323, 0.2806], ["O", 0.3047, 0.0556, 0.5549], ["O", 0.9232, 0.6852, 0.9448], ["O", 0.1811, 0.9608, 0.947], ["B", 0.5438, 0.1173, 0.2392], ["O", 0.4519, 0.1117, 0.1776], ["B", 0.248, 0.5096, 0.8083], ["O", 0.9714, 0.1904, 0.0248], ["O", 0.3655, 0.2699, 0.8173], ["Al", 0.4925, 0.3564, 0.8234], ["O", 0.1258, 0.2177, 0.6733], ["O", 0.3409, 0.815, 0.3212], ["Al", 0.3738, 0.4958, 0.4153], ["Al", 0.3132, 0.1038, 0.2192], ["O", 0.905, 0.4088, 0.098], ["O", 0.5076, 0.3698, 0.1026], ["O", 0.624, 0.927, 0.7066], ["O", 0.5729, 0.6343, 0.776], ["O", 0.6455, 0.3887, 0.7953], ["B", 0.2979, 0.6967, 0.8812], ["Al", 0.225, 0.5285, 0.0283], ["O", 0.8712, 0.1399, 0.1882], ["O", 0.327, 0.0875, 0.3667], ["Al", 0.2009, 0.8389, 0.3499], ["B", 0.1776, 0.7277, 0.5387], ["O", 0.856, 0.3575, 0.2782], ["O", 0.7537, 0.8418, 0.8337], ["O", 0.9332, 0.6671, 0.1654], ["B", 0.602, 0.7474, 0.3875], ["B", 0.9431, 0.104, 0.1107], ["O", 0.7988, 0.8743, 0.5755], ["Al", 0.4349, 0.1455, 0.8667], ["Al", 0.1232, 0.9373, 0.0998], ["Al", 0.1447, 0.8745, 0.8281], ["O", 0.1204, 0.8358, 0.2251], ["O", 0.3537, 0.0666, 0.9559], ["O", 0.1171, 0.6701, 0.6158], ["O", 0.395, 0.6882, 0.9329], ["B", 0.7933, 0.6533, 0.415], ["O", 0.0271, 0.4563, 0.239], ["O", 0.3364, 0.5402, 0.7464], ["O", 0.1376, 0.7346, 0.4317], ["Al", 0.6436, 0.1528, 0.4501], ["B", 0.8424, 0.6298, 0.2175], ["O", 0.1552, 0.1582, 0.4464], ["Al", 0.7666, 0.2327, 0.2222], ["B", 0.802, 0.391, 0.0305], ["O", 0.4867, 0.0683, 0.7559], ["O", 0.8048, 0.4077, 0.7014], ["O", 0.0085, 0.8277, 0.8532], ["B", 0.0181, 0.1673, 0.9178], ["O", 0.8089, 0.4478, 0.5055], ["B", 0.6756, 0.6562, 0.7375], ["O", 0.3452, 0.4752, 0.0752], ["O", 0.8616, 0.3711, 0.9209], ["O", 0.6142, 0.8502, 0.43], ["O", 0.5431, 0.2326, 0.9242], ["O", 0.1071, 0.4327, 0.053], ["O", 0.7257, 0.0587, 0.527], ["O", 0.7313, 0.2396, 0.373], ["O", 0.4784, 0.4657, 0.9274], ["Al", 0.0642, 0.7192, 0.165], ["Al", 0.5212, 0.3428, 0.5457], ["Al", 0.2074, 0.266, 0.793], ["O", 0.9478, 0.2712, 0.4901], ["B", 0.6973, 0.584, 0.0618], ["O", 0.0773, 0.7864, 0.0335], ["O", 0.6315, 0.1722, 0.1813], ["O", 0.7451, 0.603, 0.163], ["O", 0.7926, 0.0204, 0.75], ["O", 0.4586, 0.404, 0.6724], ["O", 0.1943, 0.4145, 0.8114], ["O", 0.901, 0.7393, 0.6825], ["O", 0.348, 0.6183, 0.3468], ["Al", 0.8445, 0.0194, 0.614], ["Al", 0.4313, 0.0786, 0.4754], ["O", 0.5112, 0.2005, 0.5084], ["B", 0.7281, 0.9317, 0.7724], ["Al", 0.2317, 0.9296, 0.5804], ["B", 0.3722, 0.4828, 0.6516], ["B", 0.8606, 0.4553, 0.6045], ["B", 0.9277, 0.4077, 0.2112]]}, "structure_after_r2scan": {"lattice_angstrom": [[11.886, 0.013, -0.226], [0.013, 12.211, 0.167], [-0.226, 0.167, 11.875]], "sites_fractional": [["O", 0.6536, 0.3148, 0.6007], ["O", 0.7, 0.7092, 0.3699], ["O", 0.2171, 0.0189, 0.1669], ["O", 0.8597, 0.6096, 0.3294], ["Al", 0.6509, 0.9249, 0.5493], ["O", 0.1434, 0.9582, 0.7085], ["O", 0.2407, 0.7826, 0.8374], ["O", 0.9775, 0.0807, 0.6122], ["O", 0.2105, 0.1185, 0.8359], ["Al", 0.9837, 0.6482, 0.5933], ["B", 0.4442, 0.4332, 0.0323], ["B", 0.3911, 0.7193, 0.3463], ["B", 0.0901, 0.4924, 0.1511], ["B", 0.6969, 0.3635, 0.6894], ["Al", 0.7734, 0.4659, 0.8401], ["Al", 0.5219, 0.609, 0.8947], ["O", 0.1477, 0.5897, 0.1379], ["O", 0.9966, 0.089, 0.8544], ["Al", 0.8354, 0.3372, 0.427], ["Al", 0.0511, 0.198, 0.5422], ["O", 0.9499, 0.5151, 0.626], ["O", 0.1769, 0.9624, 0.4436], ["O", 0.4912, 0.4282, 0.4276], ["O", 0.7764, 0.6074, 0.7966], ["Al", 0.0806, 0.0897, 0.7342], ["B", 0.2248, 0.0753, 0.4468], ["O", 0.5145, 0.9976, 0.5777], ["O", 0.6148, 0.6307, 0.0091], ["O", 0.7057, 0.7114, 0.6338], ["O", 0.3103, 0.4807, 0.543], ["O", 0.2632, 0.8004, 0.591], ["Al", 0.593, 0.2589, 0.0616], ["O", 0.9895, 0.005, 0.1043], ["O", 0.5603, 0.0849, 0.3542], ["B", 0.0116, 0.7615, 0.9487], ["B", 0.2519, 0.0501, 0.9231], ["O", 0.7386, 0.4834, 0.992], ["B", 0.5383, 0.0003, 0.6938], ["O", 0.8595, 0.6972, 0.5014], ["O", 0.2631, 0.2439, 0.1987], ["Al", 0.8693, 0.7337, 0.8219], ["B", 0.8117, 0.7597, 0.5988], ["O", 0.5074, 0.7077, 0.3425], ["O", 0.0778, 0.2657, 0.8962], ["O", 0.2738, 0.4092, 0.3184], ["O", 0.2277, 0.5923, 0.8858], ["Al", 0.998, 0.3403, 0.9916], ["O", 0.7378, 0.3031, 0.0809], ["B", 0.2722, 0.3248, 0.2614], ["O", 0.301, 0.0591, 0.5622], ["O", 0.9474, 0.6712, 0.9375], ["O", 0.1808, 0.9635, 0.9539], ["B", 0.5447, 0.1176, 0.2433], ["O", 0.4498, 0.1106, 0.1813], ["B", 0.2488, 0.5084, 0.8041], ["O", 0.9746, 0.1892, 0.0304], ["O", 0.3648, 0.2663, 0.8157], ["Al", 0.4933, 0.3518, 0.8204], ["O", 0.1248, 0.2214, 0.6758], ["O", 0.3387, 0.8181, 0.3423], ["Al", 0.3639, 0.4948, 0.4067], ["Al", 0.3116, 0.1033, 0.2216], ["O", 0.9073, 0.4041, 0.0969], ["O", 0.5078, 0.3657, 0.0976], ["O", 0.6268, 0.9238, 0.7133], ["O", 0.5797, 0.6236, 0.7627], ["O", 0.6461, 0.3847, 0.7903], ["B", 0.2982, 0.6972, 0.8733], ["Al", 0.2209, 0.523, 0.0185], ["O", 0.8745, 0.1391, 0.1939], ["O", 0.3221, 0.0913, 0.3715], ["Al", 0.1967, 0.842, 0.3617], ["B", 0.1764, 0.7331, 0.5561], ["O", 0.8585, 0.3562, 0.2781], ["O", 0.758, 0.8254, 0.8368], ["O", 0.9337, 0.6766, 0.1647], ["B", 0.5976, 0.7601, 0.3872], ["B", 0.9437, 0.1027, 0.1164], ["O", 0.7975, 0.876, 0.5718], ["Al", 0.4359, 0.1431, 0.8694], ["Al", 0.1203, 0.936, 0.1054], ["Al", 0.1402, 0.8809, 0.8356], ["O", 0.1217, 0.8326, 0.2307], ["O", 0.3576, 0.0653, 0.9623], ["O", 0.123, 0.6651, 0.6296], ["O", 0.4038, 0.6866, 0.9087], ["B", 0.8013, 0.6711, 0.4012], ["O", 0.0288, 0.459, 0.2391], ["O", 0.3297, 0.5333, 0.7324], ["O", 0.1294, 0.7441, 0.4484], ["Al", 0.6428, 0.159, 0.4557], ["B", 0.8475, 0.6284, 0.2143], ["O", 0.148, 0.1591, 0.4468], ["Al", 0.7697, 0.2303, 0.2257], ["B", 0.8027, 0.3852, 0.0281], ["O", 0.492, 0.0625, 0.7678], ["O", 0.8042, 0.4105, 0.697], ["O", 0.0033, 0.8328, 0.8565], ["B", 0.0178, 0.169, 0.9222], ["O", 0.8014, 0.4525, 0.4993], ["B", 0.6825, 0.6511, 0.7285], ["O", 0.3465, 0.4751, 0.0659], ["O", 0.8614, 0.3662, 0.9191], ["O", 0.5927, 0.854, 0.4417], ["O", 0.5454, 0.2316, 0.9228], ["O", 0.1082, 0.429, 0.0556], ["O", 0.7228, 0.0612, 0.5351], ["O", 0.7319, 0.2416, 0.3757], ["O", 0.4783, 0.4624, 0.9187], ["Al", 0.0695, 0.7175, 0.1671], ["Al", 0.5165, 0.3444, 0.5408], ["Al", 0.2069, 0.2678, 0.7982], ["O", 0.948, 0.2838, 0.4963], ["B", 0.701, 0.5749, 0.0548], ["O", 0.0824, 0.7896, 0.0369], ["O", 0.6318, 0.1716, 0.1843], ["O", 0.755, 0.5895, 0.156], ["O", 0.8052, 0.0014, 0.7552], ["O", 0.4541, 0.3988, 0.6676], ["O", 0.1981, 0.4137, 0.8238], ["O", 0.9066, 0.7396, 0.679], ["O", 0.3334, 0.6229, 0.3507], ["Al", 0.8465, 0.0151, 0.6166], ["Al", 0.4267, 0.0838, 0.484], ["O", 0.5066, 0.2047, 0.5072], ["B", 0.7354, 0.9183, 0.778], ["Al", 0.2272, 0.9359, 0.5895], ["B", 0.362, 0.4712, 0.6423], ["B", 0.8574, 0.4603, 0.599], ["B", 0.93, 0.4067, 0.2115]]}, "run_times": ["r²SCAN and HSE06 on the channel's crystal in our DFT code (8 atoms): 52 s on 16 vCPUs (AMD EPYC).", "melt, quench and vibrations of the glass with PET-MAD, 6 runs (130 atoms): 977 to 2,703 s each on 4 vCPUs (AMD EPYC, Intel Xeon).", "r²SCAN relaxation of the glass in our DFT code, 6 runs (130 atoms): 220 to 573 s each on 16 vCPUs (AMD EPYC, Intel Xeon).", "levels of the glass in our DFT code, once with HSE06 and twice with dielectric-dependent PBE0, 6 runs (130 atoms): 246 to 554 s each on 16 vCPUs (AMD EPYC, Intel Xeon).", "melt and quench of the insulator on the channel with PET-MAD, 10 runs (290 atoms): 828 to 1,614 s each on 16 vCPUs (AMD EPYC, Intel Xeon).", "r²SCAN relaxation of the stack in our DFT code, 10 runs (290 atoms): 211 to 567 s each on 16 vCPUs (AMD EPYC, Intel Xeon)."]}